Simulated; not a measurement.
{"subject": "Segregation of H as an interstitial to the (114)[1-10] symmetric tilt boundary of WSi2 (C11b)", "series": ["Guests as interstitials at the (114)[1-10] symmetric tilt boundary of WSi2 (C11b), in which the guest changes", "H as an interstitial at the grain boundaries of WSi2 (C11b), in which the boundary changes"], "method": "Plane-wave PAW r²SCAN, at a cutoff of 510 eV, with no spin–orbit coupling, zero-point energy or entropy. The periodic cell has 144 sites and one guest for every 0.82 nm² of the boundary, 9.1 Å from its images. Its size is fixed, and its second boundary, whose atoms are held, is 12.0 Å away. The learned potential PET-MAD proposed forms at the boundary from 66 starts. r²SCAN relaxed 6 of those forms, mostly the likeliest to be lowest. The perfect crystal, in a cell of 81 sites, was searched likewise. Throughout, the perfect crystal included, the guest is an added atom. It may prefer another sort of site, which isn't compared here. A guest beside a vacancy wasn't tried, and a large one may lie lower there. Relaxations ran to 0.015 eV/Å, looser than the program's default, on 4 k-points with a Gaussian smearing of 0.25 eV. Each energy is a single point on 29 k-points, at a smearing of 0.15 eV, with a search for lower electronic states, extrapolated to no smearing. In those the program solves a few k-points and interpolates to the rest, which isn't its default, and the search's trials take a coarser mesh. The other cells' meshes are about as dense. The other methods are such single points on r²SCAN's lowest structures, scaled to their own volume of WSi2: PBEsol (480 eV, lengths × 0.9988) and RPBE (480 eV, lengths × 1.011). Neighbours are an element's atoms up to 1.25 times as far as its nearest. A segregation energy is a form's energy less that of the guest's lowest form in the perfect crystal, so a negative one means that the boundary binds it. The perfect crystal's lowest form was also relaxed in r²SCAN in a cell of 432 sites. That changes its lowest energy by -0.05 eV in r²SCAN, -0.03 eV in PBEsol and -0.03 eV in RPBE, and the segregation energies count from there. Whether the guest would dissolve or precipitate isn't tested.", "known_errors": "In our tests on 6 cases in conducting compounds, twice the area moved the lowest segregation energy by 0.03 eV on average (3% of the mean size, and at most 0.05 eV), and the change in the work of separation by 0.02 eV on average (2% of the mean size, and at most 0.03 eV). Harder searches on other potentials found a form over 0.05 eV lower, in the bulk or at the boundary, in 1 of 20 random cases, and on the faces in 1 of 20. The wider cells were of NiAl, RuAl and TiN, the searches were in those, ZrN and TaN, and neither had a silicide or an antisite. An added guest in a conducting compound has many forms. In MoSi2 and WSi2 a defect's energy can converge slowly with the cell's size. So a weak binding's sign may differ at a lower coverage. ", "lab_check": "Too few measurements could be compared to pass or fail our segregation energies in conducting compounds. Against the only one, a loosely measured free energy in NiAl, r²SCAN bound the guest too strongly, by 438% of the measured size.", "clean_boundary": {"method": "r²SCAN", "crystal": "C11b", "disorientation_deg": 81.48, "energy_J_m2": 2.038, "excess_volume_A": 0.17, "work_of_separation_J_m2": 3.56, "roomiest_hole_radius_A": 2.04, "roomiest_hole_radius_in_the_bulk_A": 1.74, "repeat_in_coincidence_cells": 1, "found_by": "A search of 1,028 trials on interatomic potentials, ranked by the learned PET-MAD, varied the grains' slide, the boundary's number of atoms and its repeat, at the crystal's composition. r²SCAN relaxed the lowest candidates, and this is the lowest of those that ended soundly, or the simplest that ties with it. Another form lies within 3% of its energy."}, "in_the_perfect_crystal": [{"form": "interstitial", "r²SCAN": {"nearest_site_of_the_clean_cell_A": 1.65, "guest_to_neighbours_A": {"Si": [1.8, 1.8], "W": [1.85, 1.85]}, "guest_Voronoi_volume_A3": 7.7, "largest_move_of_the_host_A": 0.15, "guest_Bader_charge_e": -0.64}}], "at_the_boundary": [{"form": "interstitial, 0.3 Å from the plane", "such_places_per_nm2": 3.68, "r²SCAN": {"nearest_site_of_the_clean_cell_A": 1.94, "guest_to_neighbours_A": {"W": [1.92, 1.95, 2.08], "Si": [2.29, 2.33, 2.43, 2.45, 2.58]}, "guest_Voronoi_volume_A3": 9.5, "largest_move_of_the_host_A": 0.09, "guest_Bader_charge_e": -0.36, "segregation_energy_eV": -0.99}}, {"form": "interstitial, 0.8 Å from the plane", "such_places_per_nm2": 3.68, "r²SCAN": {"nearest_site_of_the_clean_cell_A": 1.81, "guest_to_neighbours_A": {"W": [1.82, 1.93], "Si": [2.02, 2.28, 2.34, 2.39, 2.47]}, "guest_Voronoi_volume_A3": 9.4, "largest_move_of_the_host_A": 0.13, "guest_Bader_charge_e": -0.33, "segregation_energy_eV": -0.99}}, {"form": "interstitial, 0.3 Å from the plane", "such_places_per_nm2": 3.68, "r²SCAN": {"nearest_site_of_the_clean_cell_A": 1.71, "guest_to_neighbours_A": {"Si": [1.82, 1.87], "W": [1.84, 1.88]}, "guest_Voronoi_volume_A3": 9.6, "largest_move_of_the_host_A": 0.17, "guest_Bader_charge_e": -0.56, "segregation_energy_eV": -0.69}}, {"form": "interstitial, 1.1 Å from the plane", "such_places_per_nm2": 3.68, "r²SCAN": {"nearest_site_of_the_clean_cell_A": 1.7, "guest_to_neighbours_A": {"W": [1.85, 1.94], "Si": [1.86, 1.9]}, "guest_Voronoi_volume_A3": 9.5, "largest_move_of_the_host_A": 0.23, "guest_Bader_charge_e": -0.45, "segregation_energy_eV": -0.6}}, {"form": "interstitial, 3.0 Å from the plane", "such_places_per_nm2": 3.68, "r²SCAN": {"nearest_site_of_the_clean_cell_A": 1.16, "guest_to_neighbours_A": {"Si": [1.7, 1.92], "W": [1.76]}, "guest_Voronoi_volume_A3": 9.3, "largest_move_of_the_host_A": 0.55, "guest_Bader_charge_e": -0.58, "segregation_energy_eV": -0.44}}], "lowest_form": {"segregation_energy_eV": {"r²SCAN": -0.99, "PBEsol": -1.01, "RPBE": -0.97}, "agreement": "The methods agree on the sign. In r²SCAN, PBEsol and RPBE the boundary binds the guest. They span 0.04 eV, or 4% of the largest."}, "cohesion": {"method": "The cell is parted at the weakest cut that was found for the clean boundary (others may be as weak) by 13 Å of vacuum, with a dipole correction, and relaxed. The change in the work of separation is the guest's energy on the faces less that in its lowest form at the boundary (Rice and Wang's measure), so a positive one strengthens it and a negative one embrittles it. This is ideal brittle parting, with no plasticity, and it matters only as far as the guest gathers there. r²SCAN relaxed 4 of the potential's forms on the faces.", "lab_check": "Too few measurements could be compared to pass or fail our changes to cohesion in conducting compounds. r²SCAN had the right sign for 0 of 2 guests that mechanical tests find to strengthen NiAl's boundaries, or for 2 of 2 with the guest left where the cut finds it. No other compound was checked.", "with_the_guest_in_its_lowest_form_on_or_just_under_either_face": {"form": "added, 0.2 Å beyond the outermost plane of a face that ends in Si", "r²SCAN": {"guest_to_neighbours_A": {"W": [1.73]}, "largest_move_of_the_host_A": 0.05, "guest_Bader_charge_e": -0.31, "change_in_work_function_eV": 0.1, "segregation_energy_eV": -1.96}, "change_in_work_of_separation_eV_per_guest": {"r²SCAN": -0.97, "PBEsol": -0.79, "RPBE": -0.89}, "at_this_coverage": {"r²SCAN": {"J_m2": -0.19, "percent_of_the_clean_work": -5.4}}, "agreement": "The methods agree on the sign. In r²SCAN, PBEsol and RPBE it lowers the work of separation of the boundary. They span 0.18 eV, or 19% of the largest."}, "with_the_guest_left_where_that_cut_finds_it": "the same form"}, "structure": {"about": "The lowest form at the boundary, relaxed in r²SCAN, in Å, from the guest outwards. The boundary is normal to z.", "cell": [[6.813, -5.988, 0.0], [6.813, 5.988, 0.0], [0.0, 0.0, 24.01]], "atoms": "H 0.00 0.00 0.00; W 0.45 -0.47 1.80; W 1.28 -0.61 -1.35; W -1.59 1.29 0.33; Si 0.91 1.86 -0.98; Si -0.03 -2.32 -0.11; Si -1.91 -1.25 0.82; Si -1.05 0.17 -2.21; Si 0.58 2.09 1.40; Si 2.67 -1.22 0.80; W 2.97 1.30 0.32; Si -1.77 0.38 2.79; Si -1.09 2.81 -1.89; W -3.25 -0.62 -1.36; Si 1.22 1.05 -3.33; W -1.11 -2.36 -2.80; Si 0.55 -3.02 2.31; Si 1.18 -3.18 -1.89; Si 2.78 0.38 2.79; Si 0.50 1.22 3.81; Si 3.50 0.16 -2.17; Si -1.72 2.96 2.31; Si -3.70 1.80 -0.94; Si 1.18 -1.49 -3.78; W -1.75 -2.18 3.28; Si -2.26 3.70 -0.08; Si 2.32 3.73 -0.04; W -4.09 -0.46 1.83; Si -1.69 -3.93 1.42; Si 0.51 -1.34 4.28; Si -1.44 -4.21 -0.95; Si -3.97 2.06 1.41; Si 2.82 2.96 2.32; W 1.17 3.63 -2.82; W 0.69 -4.70 0.32; W -1.07 1.91 -4.27; Si -3.33 1.05 -3.32; W 2.78 -2.18 3.28; Si 3.44 2.82 -1.88; Si 0.40 4.76 0.79; Si -1.07 -0.64 -4.76; W 3.43 -2.36 -2.80; W 0.52 3.80 3.28; Si -3.36 -1.48 -3.79; W 5.00 -0.47 1.82; W -1.77 2.09 4.77; Si -1.76 -0.48 5.28; Si -4.04 1.22 3.81; W 3.48 1.91 -4.27; W 1.20 0.20 -5.77; W 2.77 2.09 4.77; Si 3.47 -0.64 -4.76; Si -1.09 4.50 -3.78; Si 2.78 -0.48 5.28; Si -5.58 0.17 -2.17; Si -4.03 -1.33 4.26; W 5.83 -0.63 -1.36; W 1.20 -4.08 -4.27; Si -1.05 -4.94 -3.32; Si 1.20 2.77 -5.24; W 0.50 -3.90 4.77; Si -1.07 -3.22 -5.24; W 0.51 0.36 6.24; Si 5.05 1.22 3.81; Si 0.51 2.94 5.75; W -3.34 0.20 -5.77; Si 5.05 -1.33 4.26; Si -1.76 -3.05 5.76; Si 1.20 -2.37 -6.26; Si -3.34 2.77 -5.24; Si -1.07 1.04 -6.74; Si -6.31 0.38 2.79; Si 2.78 -3.05 5.76; Si 0.51 -2.21 6.77; Si -1.07 3.62 -6.26; Si -5.61 -0.64 -4.76; W -4.04 0.36 6.24; W -1.07 -1.52 -7.24; Si -3.34 -2.37 -6.26; Si -1.76 1.20 7.25; Si 3.47 1.04 -6.73; Si 0.51 5.51 5.28; Si 2.78 1.20 7.25; Si -1.76 3.78 6.77; W 5.05 0.36 6.24; W -1.77 -1.35 7.74; Si 1.19 1.90 -7.75; W 5.74 0.20 -5.77; W 3.47 -1.52 -7.24; Si -4.04 -2.21 6.77; Si 1.20 -0.65 -8.20; W 2.78 -1.35 7.74; Si 0.52 2.05 8.23; W 1.20 4.47 -7.24; Si -3.35 1.90 -7.75; Si 0.51 -4.78 7.25; Si 0.49 -0.48 8.69; Si -1.08 -4.09 -7.75; Si -5.62 1.04 -6.74; Si -3.34 -0.65 -8.20; W 0.50 4.64 7.74; W -1.09 2.75 -8.73; Si -1.07 0.19 -9.22; Si -1.75 -3.94 8.23; Si -4.02 2.05 8.23; W 1.18 -3.24 -8.73; Si -4.05 -0.49 8.69; W 0.54 -3.06 9.21; W 3.46 2.75 -8.73; W -1.73 2.92 9.21; Si 3.47 0.19 -9.22; Si -1.79 0.40 9.83; Si 5.74 -0.65 -8.20; Si 5.03 -0.48 8.69; Si -1.12 -2.40 -9.70; W 2.81 2.92 9.21; Si 2.75 0.40 9.83; W 1.25 1.03 -10.18; Si 1.15 3.59 -9.70; Si -1.74 -2.25 10.12; Si 3.42 -2.40 -9.70; W 0.43 1.18 10.66; Si 2.80 -2.25 10.12; W -3.29 1.03 -10.18; Si 1.12 -1.49 -10.59; Si -5.61 0.19 -9.22; Si 0.53 3.74 10.12; Si 0.86 -1.24 11.06; Si -3.42 -1.49 -10.59; W -1.02 -4.95 -10.18; Si -0.96 1.78 -11.21; W -4.11 1.18 10.66; Si -1.15 4.49 -10.59; Si -6.33 0.40 9.83; Si -3.68 -1.24 11.06; W -1.28 -0.72 -11.70; W 4.97 1.18 10.66; Si 3.58 1.78 -11.21; Si 1.31 -4.21 -11.21; W 3.26 -0.72 -11.70; Si -0.57 -3.14 11.92; Si 5.40 -1.24 11.06; Si 1.70 2.85 11.92; Si -2.84 2.85 11.92; W -5.82 -0.72 -11.70"}, "run_times": ["relaxations with the learned potential PET-MAD, which propose the guest's sites, 3 runs (81 to 144 atoms): 107 to 226 s each on 16 vCPUs (AMD EPYC, Intel Xeon).", "r²SCAN relaxation, 20 runs (81 to 145 atoms): 79 to 1,306 s each on 8 vCPUs (AMD EPYC, Intel Xeon).", "r²SCAN single point, with a search for lower electronic states, in the DFT code, 4 runs (81 to 82 atoms): 246 to 464 s each on 8 vCPUs (AMD EPYC).", "PBEsol stresses of the perfect crystal, for its lattice, in the DFT code (3 atoms): 22 s on 16 vCPUs (AMD EPYC).", "PBEsol single point, with a search for lower electronic states, in the DFT code, 4 runs (81 to 82 atoms): 121 to 263 s each on 8 vCPUs (AMD EPYC, Intel Xeon).", "RPBE stresses of the perfect crystal, for its lattice, in the DFT code (3 atoms): 25 s on 16 vCPUs (AMD EPYC).", "RPBE single point, with a search for lower electronic states, in the DFT code, 4 runs (81 to 82 atoms): 132 to 252 s each on 8 vCPUs (AMD EPYC).", "r²SCAN single point, with a search for lower electronic states, in the DFT code, 5 runs (144 to 145 atoms): 25 to 49 s each on one H200.", "r²SCAN single point, with a search for lower electronic states, in the DFT code, 5 runs (145 atoms): 466 to 565 s each on 16 vCPUs (AMD EPYC, Intel Xeon).", "PBEsol single point, with a search for lower electronic states, in the DFT code, 4 runs (144 to 145 atoms): 22 to 31 s each on one H200.", "RPBE single point, with a search for lower electronic states, in the DFT code, 4 runs (144 to 145 atoms): 20 to 30 s each on one H200.", "r²SCAN relaxation (433 atoms): 22 s on one H100.", "r²SCAN single point, with a search for lower electronic states, in the DFT code, 2 runs (432 to 433 atoms): 53 to 78 s each on one H100.", "PBEsol single point, with a search for lower electronic states, in the DFT code, 2 runs (432 to 433 atoms): 24 to 39 s each on one H100.", "RPBE single point, with a search for lower electronic states, in the DFT code, 2 runs (432 to 433 atoms): 36 to 43 s each on one H100."]}